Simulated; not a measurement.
{"formula": "HoBiI6", "space_group": "C2", "property": "band gap", "method": {"name": "HSE06, without phonons or spin–orbit coupling, but for the values that name the coupling", "program": "Our DFT code (and our DFT code for the ground state's spin–orbit coupling)", "known_error": "In our tests on 56 compounds of Tl, Pb or Bi, HSE06 without spin–orbit coupling missed the measured gap by 0.5 eV on average, and was usually too wide."}, "notes": ["HSE06's band edges were sought on its k-mesh, at points where the ground state's bands lie at or near their edges, and where its own levels pointed to a narrower gap. So a place that symmetry doesn't fix is usually taken from those bands, and is only rough.", "Real 4f levels can lie within the gap, and absorb light below it.", "In our tests on 16 gaps under 4 eV, HSE06 with the coupling was 0.2 eV narrower than measured on average, and it can be 1 eV narrower in an ionic crystal.", "Coordinates of k are in the reciprocal axes of the conventional cell.", "The remaining notes are on the crystal's structure and ground state.", "Ho is calculated as trivalent, with its 4f electrons held in the core, so their moment and levels are left out. Its PAW file is pslibrary's, regenerated with an added f projector that was set by agreement with VASP."], "values": {"band_gap_eV": 3.47, "gap_type": "indirect", "valence_top_at": "near k = (0.18, 0.3, 0.18)", "conduction_bottom_at": "zone-boundary point k = (0.5, 0.5, −0.5)", "least_direct_gap_eV": 3.68, "least_direct_gap_at": "near k = (0.17, 0.02, 0.42)", "band_gap_with_spin_orbit_eV": 2.44, "least_direct_gap_with_spin_orbit_eV": 2.59}, "structure": {"cell": {"a": 7.518, "b": 13.02, "c": 7.403, "beta": 109.6}, "sites": [["Ho", "2a", 0, 0, 0], ["Bi", "2a", 0, 0.6667, 0], ["I", "4c", 0.2432, 0.8373, 0.2554], ["I", "4c", 0.2428, 0.0005, 0.7491], ["I", "4c", 0.2468, 0.162, 0.2521]], "relaxed_in": "r²SCAN+rVV10", "starting_structure": "a calculated one from the Open Quantum Materials Database"}, "ground_state": {"method": "r²SCAN+rVV10", "program": "Our DFT code, and our DFT code for spin–orbit coupling", "energy_above_hull_meV_per_atom": 3, "band_gap_eV": 3.05, "band_gap_with_spin_orbit_eV": 2.02, "magnetic_order_without_4f_moments": "none"}, "notes_on_the_results": {"notes": ["The gap with spin–orbit coupling is HSE06's, less the 1.03 eV that the coupling takes from the gap in r²SCAN+rVV10 on this structure. That is only an estimate. The least direct gap with it is estimated in the same way. HSE06 itself wasn't run with the coupling, which the build that ran it can't add with 4f electrons in the core.", "The remaining notes are on the crystal's structure and ground state.", "The earlier builds can't add it with PAW files that hold 4f electrons in the core. The two runs' gaps are 2.02 eV with the coupling and 3.05 eV without it, and the gap that is given adds that change to the ground state's own."]}, "run_times": {"this_property": ["Our DFT code, HSE06 single point with band energies (8 atoms, 3×3×3 k-mesh, bands at 9 k-points): 2.7 min on 16 vCPUs (Intel Xeon)."]}}